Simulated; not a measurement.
{"formula": "Mo5N6", "space_group": "P6_3/mcm", "property": "optical response and colour of a metal", "method": {"name": "r²SCAN", "program": "dft", "known_error": "In our tests on 21 metals, its reflectance near 633 nm missed the measured one by 4 percentage points in the median, but by 19 to 28 in copper, TiN and AuAl₂, and in an earlier test by 38 in VN."}, "notes": ["The spectrum is that of independent particles, without local fields or spin–orbit coupling. The free electrons' damping isn't calculated, but taken as 0.1 eV. The transitions between bands are smeared by 0.1 eV, and their lifetimes, which would smooth peaks and dips, are left out.", "A reflectance is a flat surface's at normal incidence, and the colour is that of its mirror reflection in daylight. They and ε are means over polarisations. The film is free-standing and has that mean ε, and the sunlight is AM1.5G. The sphere is far smaller than the wavelength, and a value for a range is a mean over photon energy. The dip is the lowest clear local minimum from 390 to 750 nm, and its place is only rough.", "The lowest plasmon is taken as the first energy at which ε₁ rises through zero with an ε₂ under 2, or under 5 if that zero is sharp. The strongest peak of energy loss can lie far higher. Over 8 eV ε₁ often grazes zero, so the plasmon can be many eV wide, and another zero could have counted. Its energy hasn't been tested against measurement."], "values": {"unscreened_plasma_energy_of_free_electrons_eV": 1.6, "least_unscreened_plasma_energy_over_polarisations_eV": 1.51, "polarisation_of_plasmon_and_onset": "along c", "lowest_plasmon_eV": 13.82, "interband_onset_eV": null, "reflectance_percent": {"450 nm": 39, "550 nm": 46, "633 nm": 53, "650 nm": 53}, "permittivity_at_633_nm": {"ε1": 6.4, "ε2": 24}, "dip_in_reflectance": {"wavelength_nm": 460, "reflectance_percent": 39}, "interband_ε2": {"0.5 eV": 24, "0.75 eV": 14, "1 eV": 16, "1.25 eV": 21, "1.5 eV": 23, "2 eV": 22, "3 eV": 13, "5 eV": 15}, "colour_CIELAB": {"L*": 74, "a*": 3, "b*": 8, "C*": 9}, "sunlight_absorbed_by_an_opaque_piece_percent": 52, "daylight_through_a_10_nm_film_percent": 27, "width_of_hyperbolic_range_eV": 0.0, "absorption_of_a_small_sphere_in_water_um2_per_um3": {"400 to 700 nm": 11, "700 to 1350 nm": 2.9}, "mean_interband_ε2_from_800_to_2500_nm": 19}, "structure": {"cell": {"a": 4.878, "c": 11.124}, "sites": [["Mo", "2a", 0, 0, 0.25], ["Mo", "4c", "1/3", "2/3", 0.25], ["Mo", "4d", "1/3", "2/3", 0], ["N", "12k", 0.3337, 0, 0.1311]], "relaxed_in": "r²SCAN", "starting_structure": "a guess, made by putting other elements into another crystal's structure, and relaxing or resizing it with learned potentials"}, "ground_state": {"method": "r²SCAN", "program": "dft", "energy_above_hull_meV_per_atom": 0, "magnetic_order": "none"}, "notes_on_the_results": {"notes": ["The free electrons' plasma energy is 1.60 eV (1.5 across c and 1.8 along c). The plasmon is given for light polarised along c, where the crystal conducts best. That polarisation's ε₁ first rises through zero at 0.42 eV, but with an ε₂ of 19 that is too damped to count as a plasmon. The lowest zero that is sharp, or has little loss, is the plasmon at 13.82 eV.", "Up to 8 eV, the mean ε₂ of the transitions between bands has local peaks of 25 at 1.8 eV and 16 at 4.8 eV. For light polarised along c, the ε₂ of the transitions between bands is already over 1 at 0.3 eV, the lowest energy that is looked at, so no onset is given. A clear window, in which it stays under 1 just above the plasmon, is looked for only where the plasmon lies under 5 eV.", "At 633 nm, depending on the polarisation, it reflects 55% across c and 47% along c, a contrast of 8 points.", "Between 0.5 and 5 eV, a small sphere of it in water absorbs with its most prominent peak at 2.49 eV, where its cross-section for each volume is 13 μm² per μm³ and ε is 3.3 + 13i for the polarisation that absorbs most. By 5 eV that cross-section has risen further, to 32. The sphere's plasmon needs ε₁ near −3.5 and a small ε₂.", "From 4.92 eV to 5.68 eV, ε₁ is negative for one polarisation and positive for another, and that is the widest of several such stretches. But to count as hyperbolic it has to be larger in size than ε₂ in both, and no such range is 0.05 eV wide. Within that stretch it comes nearest at 5.36 eV, where ε is −2.1 + 10i across c and 5.1 + 17i along c."]}, "run_times": {"this_property": ["r²SCAN single point with independent-particle optics (22 atoms, 324 k-points, 127 empty bands): 77 min on 4 vCPUs (AMD EPYC)."]}}